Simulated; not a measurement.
{"formula": "CaMn(PO4)2", "space_group": "P-3", "property": "Bader charges", "method": {"name": "r²SCAN+U (U = 1.7 eV on Mn), with Bader's analysis of the density", "program": "our DFT code", "known_error": "In our tests on over 100 crystals, our DFT code's and VASP's mean charges of an element differed by 0.01 e in the median, and by about 0.3 e at most, in perchlorates, where our DFT code's match a calculation with all the electrons."}, "notes": ["Sites are numbered by element in the order of the structure's list, and are given only where an element's atoms differ by 0.05 e or more.", "A Bader charge is not an oxidation state: in a salt it's usually smaller, and in an alloy it also counts how the atoms share the space.", "Our own script averages the atoms' charges, and gives any maximum of the density on a bond between two like atoms of a non-metal or metalloid to those atoms.", "The remaining notes are on the crystal's structure and ground state.", "In our tests on oxides, the gap in r²SCAN with a U missed measured ones by 0.5 eV on average, and was about as often too wide as too narrow.", "r²SCAN+U can choose the wrong magnetic order, or give one to a crystal that really has none."], "caution": "The crystal's structure or ground state is in some doubt; see the notes after the results.", "values": {"mean_charges_e": {"Ca": 1.71, "Mn": 2.14, "P": 3.88, "O": -1.45}, "charges_of_unlike_sites_e": {"O1": -1.54, "O2": -1.42}, "mean_basin_volumes_Å3": {"Ca": 12.7, "Mn": 6.5, "P": 2.8, "O": 13.6}}, "structure": {"cell": {"a": 4.737, "c": 6.89}, "sites": [["Ca", "1a", 0, 0, 0], ["Mn", "1b", 0, 0, 0.5], ["P", "2d", "1/3", "2/3", 0.2615], ["O", "2d", "1/3", "2/3", 0.0428], ["O", "6g", 0.0513, 0.3343, 0.3316]], "relaxed_in": "r²SCAN+U (U = 1.7 eV on Mn)", "starting_structure": "a calculated one from the Alexandria database"}, "ground_state": {"method": "r²SCAN+U", "program": "our DFT code", "energy_above_hull_meV_per_atom": 45, "magnetic_order": "ferromagnetic", "kind_of_order_is_decided_in_this_method": false}, "notes_on_the_results": {"notes": ["The remaining notes are on the crystal's structure and ground state.", "The crystal lies 45 meV per atom above another structure of this formula, one from OQMD in space group C2/m.", "The magnetic order is undecided, since the lowest states are too close to rank with confidence.", "The gap depends on the order: in r²SCAN+U and on the same k-points, another state, with opposed spins and no net moment, has a gap that is 0.06 eV wider."]}, "run_times": {"this_property": ["Our DFT code, r²SCAN+U single point with Bader charges (12 atoms, 384 k-points, spin-polarised): 19 s on 16 vCPUs (AMD EPYC)."]}}